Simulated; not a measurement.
{"material": "P6/mmm LaGa₂(10-12) on Pm-3m NbRh₃(100)", "family": "joints between two conductors", "design": {"substrate": "NbRh3", "film": "LaGa2", "fit": 1}, "method": "One abrupt interface between two stoichiometric slabs in vacuum, at 0 K, with the film strained to the substrate. Indices are on the axes of each space group's standard setting. Each crystal was relaxed beforehand in r²SCAN+rVV10 in VASP. The learned potential PET-MAD ranked its faces and endings, and with D3 chose the arrangement, and but for magnetic metals and some other magnets set the film's thinning and inner displacements and each slab's far face, which DFT holds as they are. r²SCAN+rVV10 in our DFT code (PAW, 480 eV, dipole correction) relaxed up to 6 Å on each side of the interface, and the same atoms of each slab alone, for up to three pairs of endings. The values are those of the pair with the highest work of separation less the cost of its two cuts, which is the potential's less what the bare slabs gain in DFT.", "check_against_measurements": {"summary": "The works were compared with published values for 30 pairs. The 6 pairs of solid elements, whose values rest on estimated surface energies, were 0.27 J/m² off (root mean square), but the 24 of a metal on a carbide, nitride or boride, mostly measured as liquid drops and then raised by 28% (the median by which the solid metals' calculated surface energies exceed their liquids' measured surface tensions), were 1.3 J/m² too high on average, and their differences hardly beat predicting none (1.15 against 1.26 J/m²). The work functions of 41 faces, nearly all of elements, were 0.31 eV off, and 0.11 eV too low on average. Works between other compounds, and the distance, are unchecked. About a fifth of the library was added after this comparison: most of its magnets, ordered alloys and semimetals, every crystal of over 24 atoms, and those with Pr, Nd or a noble gas.", "properties": {"work of separation": {"bar": "missed, with an error in a change of 1.18 J/m², against a bar of 0.45 and 1.44 for predicting no change", "least_change_taken_as_resolved": "1.45 J/m²"}, "contact potential": {"bar": "missed, with an error in a change of 0.41 eV, against a bar of 0.30 and 0.82 for predicting no change", "least_change_taken_as_resolved": "0.45 eV"}}}, "warnings": ["Nothing tests how far the two crystals would react in time, or whether this interface could be grown. Other faces, endings or oxygen contents can give very different values."], "caution": "Some of these results are doubtful; see the notes after them.", "substrate": {"formula": "NbRh3", "space_group": "Pm-3m", "lattice_lengths_A": [3.86, 3.86, 3.86], "face": "(100)", "cells_in_the_ending": 1, "outer_planes_before_relaxing": "Rh₂, NbRh at 1.9 Å", "on_the_relaxed_bare_face": "each element's outermost atom lies at a depth of 0.0 Å for Rh and 1.7 Å for Nb", "bare_work_function_eV": 4.67}, "film": {"formula": "LaGa2", "space_group": "P6/mmm", "lattice_lengths_A": [4.283, 4.283, 4.457], "face": "(10-12)", "cells_in_the_ending": 1, "outer_planes_before_relaxing": "Ga, Ga at 0.6 Å, La at 1.3 Å, Ga at 1.9 Å", "on_the_relaxed_bare_face": "each element's outermost atom lies at a depth of 0.0 Å for Ga and 0.8 Å for La", "note": "The lattice lengths are the unstrained crystal's, and the bare levels the strained film's.", "bare_work_function_eV": 4.09}, "fit": "2 cells of LaGa₂(10-12) on 5 of NbRh₃(100), with [10-1-1] along [012], in 74.5 Å² and 102 atoms; the film is strained by +0.8% and −0.3% in the plane and −0.1% along its normal", "values": {"work_of_separation_J_per_m2": 3.76, "shortest_distance_across_A": 2.44, "contact_potential_eV": -0.58}, "standard_errors": {}, "definitions": {"work_of_separation_J_per_m2": "The energy to part the interface into two relaxed slabs, with the film still strained.", "shortest_distance_across_A": "The shortest distance between an atom of the substrate and one of the film.", "contact_potential_eV": "The film's work function less the substrate's, on the bare faces that join."}, "search": ["the learned potential PET-MAD, with D3's dispersion, relaxed 32 placings of 4 pairs of endings, and has a work of separation of 3.89 J/m² for this one", "NbRh₃ ends, before relaxing and in one cell of its face, in Rh₂, NbRh at 1.9 Å", "LaGa₂ ends, before relaxing and in one cell of its face, in Ga, Ga at 0.6 Å, La at 1.3 Å, Ga at 1.9 Å"], "other_endings": ["in the same DFT with LaGa₂ ending in La, Ga at 0.6 Å, Ga at 1.3 Å, La at 1.9 Å, which ranks 0.32 J/m² behind: contact potential −2.03 eV and work of separation 3.42 J/m², with a bare work function of 2.64 eV for LaGa₂ and Ga–Rh nearest across (its joined cell's furthest atom, of La, moved 1.43 Å; less sure, for a rearranged joined cell and the start of a reaction or of mixing)", "in the same DFT with NbRh₃ ending in NbRh, Rh₂ at 1.9 Å, which ranks 0.36 J/m² behind: contact potential −0.83 eV and work of separation 3.40 J/m², with a bare work function of 4.92 eV for NbRh₃ and Ga–Rh nearest across (its joined cell's furthest atom, of Ga, moved 2.50 Å; less sure, for a rearranged joined cell)"], "bonding": "shortest distance across 2.44 Å (Ga–Rh, the film's atom first); contacts within 1.17 times their covalent radii and 0.7 Å of both atoms' shortest: Ga–Rh 37.6 per nm² at 2.44–2.78 Å, La–Rh 5.4 per nm² at 2.86–2.92 Å", "structure": {"cell_A": [[3.86, 7.719, 0.0], [-7.719, 3.86, 0.0], [0.0, 0.0, 36.0]], "symbols": "Nb Rh Rh Rh Nb Rh Rh Rh Nb Rh Rh Rh Nb Rh Rh Rh Nb Rh Rh Rh Nb Rh Rh Rh Nb Rh Rh Rh Nb Rh Rh Rh Nb Rh Rh Rh Nb Rh Rh Rh Nb Rh Rh Rh Nb Rh Rh Rh Nb Rh Rh Rh Nb Rh Rh Rh Nb Rh Rh Rh La Ga Ga La Ga Ga La Ga Ga La Ga Ga La Ga Ga La Ga Ga La Ga Ga La Ga Ga La Ga Ga La Ga Ga La Ga Ga La Ga Ga La Ga Ga La Ga Ga", "substrate_atoms": 60, "positions_from_the_learned_potential_A": [[-3.86, 3.86, 6.61], [-1.93, 5.79, 6.57], [-3.86, 5.79, 8.43], [-1.93, 3.86, 8.43], [-3.86, 3.86, 10.41], [-1.93, 5.79, 10.38], [-3.86, 5.79, 12.29], [-1.93, 3.86, 12.28], [-3.87, 3.85, 14.26], [-1.91, 5.8, 14.22], [-3.81, 5.73, 16.09], [-1.9, 3.84, 16.11], [-3.86, 7.72, 6.61], [-1.93, 9.65, 6.57], [-3.86, 9.65, 8.43], [-1.93, 7.72, 8.43], [-3.86, 7.72, 10.41], [-1.93, 9.65, 10.38], [-3.86, 9.65, 12.29], [-1.93, 7.72, 12.29], [-3.85, 7.72, 14.28], [-1.93, 9.66, 14.22], [-3.91, 9.72, 16.12], [-1.86, 7.75, 16.13], [-7.72, 3.86, 6.61], [-5.79, 5.79, 6.57], [-0.0, 1.93, 8.43], [-5.79, 3.86, 8.43], [-0.0, 0.0, 10.41], [-5.79, 5.79, 10.38], [-0.0, 1.93, 12.28], [-5.79, 3.86, 12.28], [-7.7, 3.87, 14.26], [-5.79, 5.78, 14.22], [-0.02, 1.93, 16.13], [-5.79, 3.85, 16.15], [0.0, 3.86, 6.61], [1.93, 5.79, 6.57], [-0.0, 5.79, 8.43], [1.93, 3.86, 8.43], [-0.0, 3.86, 10.41], [1.93, 5.79, 10.38], [0.0, 5.79, 12.28], [-5.79, 7.72, 12.29], [-0.01, 3.87, 14.24], [1.91, 5.78, 14.22], [-0.0, 5.79, 16.2], [1.87, 3.83, 16.11], [0.0, 7.72, 6.61], [-1.93, 1.93, 6.57], [-0.0, 9.65, 8.43], [1.93, 7.72, 8.43], [-0.0, 7.72, 10.41], [-1.93, 1.93, 10.38], [-0.0, 9.65, 12.28], [1.93, 7.72, 12.28], [0.01, 7.71, 14.24], [-1.94, 1.93, 14.23], [-3.84, 1.94, 16.16], [1.9, 7.73, 16.11], [-1.6, 7.72, 29.43], [-3.08, 4.74, 28.83], [-4.43, 6.87, 28.64], [-2.0, 2.06, 27.85], [0.4, 6.88, 27.25], [-1.04, 8.83, 26.62], [-2.48, 5.92, 25.86], [-3.93, 3.04, 25.39], [-5.4, 4.92, 24.7], [0.87, 7.82, 24.08], [-0.58, 4.91, 23.44], [-2.04, 6.81, 22.81], [-3.5, 3.9, 22.3], [-1.0, 8.82, 21.77], [-2.41, 10.54, 20.66], [-0.06, 5.82, 20.36], [-0.09, 3.71, 17.93], [-1.93, 5.91, 17.89], [-3.33, 3.32, 18.56], [0.1, 7.84, 17.91], [-2.11, 9.7, 17.87], [2.26, 5.79, 29.43], [0.78, 2.81, 28.83], [-0.57, 4.94, 28.64], [-5.86, 3.99, 27.85], [-3.46, 8.81, 27.25], [2.82, 6.9, 26.62], [1.38, 3.99, 25.86], [-0.07, 1.11, 25.39], [-1.54, 2.99, 24.7], [-2.98, 9.75, 24.08], [-4.44, 6.84, 23.44], [1.82, 4.88, 22.81], [0.23, 2.02, 22.21], [2.84, 6.86, 21.59], [1.29, 8.77, 20.78], [-3.94, 7.77, 20.41], [-5.36, 5.11, 20.2], [-5.63, 5.76, 17.79], [-0.46, 0.41, 18.54], [-3.85, 7.72, 17.52], [1.89, 5.64, 17.88]], "relaxed_positions_A": [[-3.86, 3.86, 6.61], [-1.93, 5.79, 6.57], [-3.86, 5.79, 8.43], [-1.93, 3.86, 8.43], [-3.86, 3.86, 10.41], [-1.93, 5.79, 10.38], [-3.86, 5.79, 12.3], [-1.93, 3.86, 12.3], [-3.87, 3.84, 14.25], [-1.91, 5.78, 14.24], [-3.82, 5.73, 16.1], [-1.93, 3.86, 16.12], [-3.86, 7.72, 6.61], [-1.93, 9.65, 6.57], [-3.86, 9.65, 8.43], [-1.93, 7.72, 8.43], [-3.86, 7.72, 10.41], [-1.93, 9.65, 10.38], [-3.86, 9.65, 12.3], [-1.93, 7.71, 12.31], [-3.85, 7.72, 14.24], [-1.93, 9.67, 14.26], [-3.91, 9.71, 16.12], [-1.89, 7.74, 16.09], [-7.72, 3.86, 6.61], [-5.79, 5.79, 6.57], [-0.0, 1.93, 8.43], [-5.79, 3.86, 8.43], [-0.0, 0.0, 10.41], [-5.79, 5.79, 10.38], [-0.0, 1.93, 12.3], [-5.79, 3.86, 12.29], [-7.7, 3.87, 14.25], [-5.8, 5.77, 14.25], [-0.01, 1.94, 16.13], [-5.79, 3.86, 16.17], [0.0, 3.86, 6.61], [1.93, 5.79, 6.57], [-0.0, 5.79, 8.43], [1.93, 3.86, 8.43], [-0.0, 3.86, 10.41], [1.93, 5.79, 10.38], [0.0, 5.79, 12.29], [-5.79, 7.72, 12.31], [-0.02, 3.86, 14.21], [1.92, 5.79, 14.24], [-0.01, 5.79, 16.16], [1.88, 3.84, 16.07], [0.0, 7.72, 6.61], [-1.93, 1.93, 6.57], [-0.0, 9.65, 8.43], [1.93, 7.72, 8.43], [-0.0, 7.72, 10.41], [-1.93, 1.93, 10.38], [-0.0, 9.65, 12.3], [1.93, 7.72, 12.3], [0.02, 7.72, 14.21], [-1.94, 1.93, 14.27], [-3.86, 1.92, 16.15], [1.91, 7.72, 16.11], [-1.56, 7.78, 29.56], [-3.04, 4.8, 28.96], [-4.39, 6.93, 28.76], [-1.96, 2.12, 27.97], [0.44, 6.94, 27.37], [-1.0, 8.89, 26.74], [-2.44, 5.98, 25.98], [-3.89, 3.1, 25.51], [-5.36, 4.98, 24.82], [0.91, 7.88, 24.2], [-0.54, 4.97, 23.57], [-2.0, 6.87, 22.93], [-3.48, 3.94, 22.36], [-0.98, 8.82, 21.8], [-2.4, 10.57, 20.71], [-0.04, 5.86, 20.43], [-0.08, 3.74, 17.88], [-1.91, 5.92, 17.91], [-3.34, 3.31, 18.6], [0.11, 7.83, 17.89], [-2.11, 9.7, 17.87], [2.3, 5.85, 29.56], [0.82, 2.87, 28.96], [-0.53, 5.0, 28.76], [-5.82, 4.05, 27.97], [-3.42, 8.87, 27.37], [2.86, 6.96, 26.74], [1.42, 4.05, 25.98], [-0.03, 1.17, 25.51], [-1.5, 3.05, 24.82], [-2.95, 9.81, 24.2], [-4.4, 6.9, 23.57], [1.86, 4.94, 22.93], [0.29, 2.04, 22.31], [2.87, 6.9, 21.72], [1.36, 8.84, 20.94], [-3.95, 7.79, 20.46], [-5.33, 5.14, 20.23], [-5.63, 5.76, 17.81], [-0.46, 0.39, 18.56], [-3.86, 7.72, 17.53], [1.86, 5.6, 17.91]], "largest_force_eV_per_A": 0.07}, "notes_on_the_results": {"warnings": ["The joined cell has rearranged, moving an atom of Ga in LaGa₂ by 2.5 Å, and another search could end elsewhere."]}, "run_times": ["structure search with the learned potential PET-MAD and D3 (102 atoms): 175 s on 16 vCPUs (Intel Xeon).", "r²SCAN+rVV10 relaxation of a slab in our DFT code, 7 runs (42 to 102 atoms): 36 to 268 s each on 16 vCPUs (AMD EPYC, Intel Xeon).", "r²SCAN+rVV10 single point of a slab in our DFT code, 7 runs (42 to 102 atoms): 36 to 293 s each on 16 vCPUs (AMD EPYC, Intel Xeon)."]}